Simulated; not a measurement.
{"formula": "Cs2VIBr5", "space_group": "I4mm", "property": "electric field gradients and quadrupole couplings", "method": {"name": "r²SCAN+U+rVV10 (U = 1 eV on V)", "program": "dft", "known_error": "In our tests on 74 crystals, none a known magnet or with a U, 83 quadrupole couplings lay typically 10% from the measured ones, but small ones can be far off, and in four salts with nearly degenerate d orbitals Fe's Mössbauer splittings were mostly 1.6 to 3 times too large."}, "notes": ["The gradients are for atoms at rest. Vzz is the tensor's principal value of largest size. A coupling is the size of eQVzz/h, for the isotope's tabulated quadrupole moment Q (Stone, IAEA, INDC(NDS)-0833, 2021). A site's number counts its element's sites in the structure's order.", "Spin–orbit coupling is left out, which can move the gradients at and beside I. In our tests it moved some heavy elements' by next to nothing, and Bi's in Bi₂Se₃ by over half.", "The remaining notes are on the crystal's structure and ground state.", "The ground state's two gaps alone don't show whether spin–orbit coupling has inverted the bands.", "In our tests on five chlorides and bromides, the gap in r²SCAN with a U was up to 1.5 eV too narrow.", "With spin–orbit coupling a gap in r²SCAN+U+rVV10 is usually too narrow, unless the bands are inverted, so it needn't be nearer the real one than the gap without.", "r²SCAN+U+rVV10 can choose the wrong magnetic order, or give one to a crystal that really has none.", "A U can give moments to a compound with one d electron that really has none, as it does the metal SrVO₃, and VO₂, whose ions really pair."], "caution": "The crystal's structure or ground state is in some doubt; see the notes after the results.", "structure": {"cell": {"a": 7.613, "c": 10.689}, "sites": [["Cs", "4b", 0, 0.5, 0], ["V", "2a", 0, 0, 0.2473], ["I", "2a", 0, 0, 0.5048], ["Br", "2a", 0, 0, 0.0126], ["Br", "8c", 0.2306, 0.2306, 0.2506]], "relaxed_in": "r²SCAN+U+rVV10 (U = 1 eV on V)", "starting_structure": "a calculated one from the Alexandria database"}, "values": {"sites": {"Cs": {"Vzz_1e21_V_per_m2": -2.41, "asymmetry": 0.25, "isotope": "133Cs", "quadrupole_coupling_size_MHz": 0.2, "highest_NQR_line_MHz": 0.042}, "V": {"Vzz_1e21_V_per_m2": 8.5, "asymmetry": 0.07, "isotope": "51V", "quadrupole_coupling_size_MHz": 10.7, "highest_NQR_line_MHz": 2.29}, "I": {"Vzz_1e21_V_per_m2": 42.5, "asymmetry": 0.21, "isotope": "127I", "quadrupole_coupling_size_MHz": 707, "highest_NQR_line_MHz": 210}, "Br1": {"Vzz_1e21_V_per_m2": 24.5, "asymmetry": 0.36, "Vzz_axis": "along c (towards a neighbouring V)", "isotope": "79Br", "quadrupole_coupling_size_MHz": 183, "highest_NQR_line_MHz": 93.4}, "Br2": {"Vzz_1e21_V_per_m2": 24.9, "asymmetry": 0.16, "Vzz_axis": "at right angles to c (towards a neighbouring V)", "isotope": "79Br", "quadrupole_coupling_size_MHz": 186, "highest_NQR_line_MHz": 93.1}}}, "ground_state": {"method": "r²SCAN+U+rVV10", "program": "dft", "energy_above_hull_meV_per_atom": 69, "magnetic_order": "ferromagnetic", "kind_of_order_is_decided_in_this_method": false}, "notes_on_the_results": {"notes": ["By Löwdin's projections, Br1's p orbital along the axis of Vzz holds 1.66 electrons, and the two across it 1.84 each on average; Br2's p orbital along the axis of Vzz holds 1.65 electrons, and the two across it 1.83 each on average. These counts move charge from anions to cations, so they compare only between sites with like neighbours, and to about 0.03 electron. In our tests an imbalance of under 0.2 electron followed the gradient poorly.", "The gradients are those of the magnetic state, whose order, uneven filling of the orbitals or slight distortion can give a site a gradient or an asymmetry that the structure's symmetry forbids. Where it makes a site's atoms differ, the largest is given. Vzz runs from −2.41 to +1.57 at Cs. An NQR line leaves out the hyperfine field of that order, which would split it.", "The remaining notes are on the crystal's structure and ground state.", "The magnetic order is undecided, since the lowest states are too close to rank with confidence. The spins lie 7.6 Å or more apart and hardly couple, so they would be paramagnetic at all but the lowest temperatures.", "The gap depends on the order: in r²SCAN+U+rVV10 and on the same k-points, another state, with opposed spins and no net moment, has a gap that is 0.14 eV wider.", "The electrons with a U may settle in several states, and this is the lowest that a search found in this cell."]}, "run_times": {"this_property": ["r²SCAN+U+rVV10 single point with electric field gradients (9 atoms, 128 k-points, spin-polarised): 34 s on 16 vCPUs (Intel Xeon).", "r²SCAN+U+rVV10 single point (9 atoms, 128 k-points, spin-polarised): 29 s on 16 vCPUs (Intel Xeon).", "Together these used 17 vCPU-minutes."]}}